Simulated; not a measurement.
{"material": "amorphous SiO₂/largely crystalline HfO₂ with an oxide layer of 50% Mo and 50% Tm", "family": "dipole layers between amorphous silica and largely crystalline hafnia", "design": {"dopant": "Mo", "codopant": "Tm", "share": 50}, "added_cations_1e14_per_cm2": {"Mo": 3.63, "Tm": 3.63}, "method": "Learned potentials made this structure. NEP89 quenched the two films, and PET-MAD relaxed them, and then, with every mass set to 25 u, melted the middle of the stack at 5000 K, held it at 3200 K for 4.5 ps, cooled it to 1400 K in 9 ps and then to 100 K, and relaxed it. r²SCAN in our DFT code at 500 eV (PAW, Γ point, dipole correction) then relaxed it for up to 12 steps, towards 0.12 eV/Å. Atoms tagged 0 stayed where the potentials put them, and those tagged 2 moved as one body. The undoped stacks' and crystalline oxides' values were calculated beforehand in our DFT code, with the same PAW files. A threshold shift is the vacuum step of a blank, which is the same stack with a layer of HfO₂, less this stack's. The learned potential is poor for open 4f shells, so it melted Lu in place of Tm, and only the DFT relaxation tells the two apart. There Tm is trivalent, with its 4f electrons held in the core, so their levels are left out of the gap.", "check_against_measurements": "This method missed its check: for six elements, differences between mean shifts were 0.32 V off, where 0.25 was allowed and predicting no change gives 0.44. That supports a large change's direction, and not its size. The other quantities are unchecked. No measured shift was compared for Mo. No measured shift was compared for Tm.", "limits": "There is no silicon channel, gate metal or fixed charge, and the layer was put at the interface by hand. The potentials have no explicit long-range electrostatics. PET-MAD's energies favour large dipoles more than r²SCAN's do, so it probably exaggerates differences between layers. The slab's free faces can set its gap. The melt's height is fixed by an assumed volume for each oxide, which the added thickness mostly repeats.", "note": "This is one small glass. Its step scatters from glass to glass by 0.6 to 1.2 V, depending on the layer, so only the mean of many is a prediction. A state's shares are as our DFT code divides it among the atoms, and another division would give other shares.", "caution": "Some of these results are doubtful; see the notes after them.", "zero_of_the_shifts": "The blank only adds HfO₂ to HfO₂, which should shift nothing, yet its vacuum step lies 0.26 ± 0.05 V from that of the stack with no layer, for an unknown cause. So the zero of these shifts is unsure by about that much, and those from the blank were mostly more negative than the measured ones. This layer's mean shift is negative from the blank and positive from the stack with no layer, so the calculation doesn't show which way it moves a threshold.", "threshold_shift_of_all_cells_V": {"mean": -0.023, "standard_error": 0.073, "cells": 126, "mean_from_the_stack_with_no_layer": 0.239}, "r2SCAN": {"vacuum_step_hafnia_less_silica_eV": -0.491, "slab_gap_eV": 2.441, "highest_filled_state_shares": {"Si": 0.0, "O": 0.96, "Hf": 0.04, "Tm": 0.0, "Mo": 0.0}, "lowest_empty_state_shares": {"Si": 0.0, "O": 0.39, "Hf": 0.04, "Tm": 0.01, "Mo": 0.56}, "threshold_shift_V": -0.882, "largest_force_left_eV_per_angstrom": 0.283, "dopants": {"Mo": {"effective_coordination_number": 4.06, "oxygen_bond_angstrom": 1.785, "share_of_its_oxygens_on_Si": 0.12, "share_of_its_oxygens_on_Hf": 0.53}, "Tm": {"effective_coordination_number": 5.43, "oxygen_bond_angstrom": 2.223, "share_of_its_oxygens_on_Si": 0.39, "share_of_its_oxygens_on_Hf": 0.33}}, "Si_O_Si_bridges": 45, "oxygens_on_one_Si": 7, "O_O_bonds": 0}, "structure_from_the_learned_potentials": {"cell_angstrom": [10.5, 10.5, 30.0], "elements": "Si Si Si O Si O Si O O O O Si Si Si Si O O Si O Si Si O O Si O Si O O Si O O Si O Si O Si Si O Si Si Si O O O O O O O O Si O O O O Si O O O O O O O O O O O O O O O O O O Hf Hf O O O O O O O O O Hf O O O O O O O O Hf O O O Hf O Hf O O Hf O Hf Hf Hf O O O Hf O O Hf Hf O O Hf O O Hf Hf O O O Hf Hf O O Hf Hf O Hf O O O O Hf Hf O O Hf O O O Tm O Tm Mo O Tm Mo Mo O O Tm O O O O O O O O O O Mo O O O", "tags": "10111100011101110101110110100110100001000111000001010100100100000101011121111211211122212221211122121122112222222211222211212111121121211212122111111111111111111111111111", "positions_angstrom": [[0.181, 9.123, 11.76], [4.583, 10.281, 6.256], [4.542, 6.878, 10.783], [8.951, 1.993, 12.501], [6.227, 9.54, 10.844], [8.776, 4.163, 10.091], [7.96, 3.932, 8.642], [3.571, 0.845, 5.498], [2.392, 4.998, 7.76], [3.616, 0.415, 12.604], [5.063, 8.424, 11.267], [4.922, 4.298, 12.702], [2.43, 1.911, 6.015], [2.358, 0.515, 11.499], [5.442, 2.077, 10.515], [2.856, 0.958, 10.035], [4.439, 0.126, 7.859], [0.108, 6.205, 13.085], [9.932, 1.533, 7.515], [9.849, 5.471, 10.23], [8.116, 1.141, 11.357], [1.739, 9.53, 11.482], [4.771, 2.489, 9.037], [10.492, 1.424, 13.132], [4.335, 9.943, 15.365], [3.667, 1.329, 8.661], [3.16, 6.715, 9.893], [2.744, 3.464, 5.587], [8.448, 7.494, 6.813], [9.643, 7.21, 18.98], [9.969, 10.418, 12.408], [3.612, 7.319, 6.543], [10.0, 8.913, 10.313], [7.721, 10.218, 6.075], [0.664, 5.128, 5.894], [2.115, 6.365, 8.592], [6.062, 6.389, 8.282], [6.997, 2.284, 10.907], [2.249, 4.91, 6.136], [8.604, 1.15, 8.368], [9.87, 1.815, 5.911], [2.866, 4.828, 16.772], [7.34, 8.836, 9.845], [5.791, 6.57, 9.825], [9.361, 3.34, 5.573], [0.924, 1.578, 5.446], [7.606, 2.42, 8.183], [9.434, 7.773, 8.091], [8.337, 8.736, 5.773], [8.81, 8.115, 9.598], [4.711, 6.505, 7.422], [6.551, 7.113, 14.926], [7.852, 10.403, 7.687], [7.266, 10.324, 11.888], [9.651, 4.77, 6.317], [9.295, 4.494, 7.89], [0.657, 6.001, 9.328], [6.132, 10.405, 5.73], [3.072, 6.178, 5.487], [6.397, 4.197, 13.412], [4.128, 8.732, 5.957], [7.008, 7.414, 7.507], [8.808, 6.131, 5.983], [6.715, 4.896, 8.271], [2.352, 7.602, 7.553], [8.723, 6.651, 10.265], [8.712, 0.802, 5.331], [0.122, 2.892, 14.0], [2.51, 1.845, 7.642], [8.904, 0.901, 9.938], [4.586, 5.745, 11.97], [10.42, 5.244, 11.729], [8.571, 1.75, 24.595], [3.078, 6.972, 20.539], [3.008, 10.457, 20.502], [1.641, 0.024, 18.996], [1.474, 5.758, 13.791], [8.541, 3.501, 22.641], [7.095, 5.245, 20.85], [7.18, 1.867, 20.452], [0.886, 8.736, 24.669], [4.446, 6.989, 19.099], [0.248, 4.817, 16.998], [4.617, 3.523, 19.134], [4.695, 5.238, 23.125], [8.574, 8.743, 24.605], [8.538, 10.49, 22.649], [2.089, 5.238, 20.053], [5.815, 3.492, 22.829], [3.325, 1.743, 24.607], [8.544, 7.0, 22.639], [7.909, 3.522, 15.681], [0.571, 6.995, 22.84], [3.104, 3.434, 20.508], [1.886, 8.586, 20.546], [9.622, 5.246, 21.001], [3.326, 8.734, 24.595], [7.285, 6.992, 24.221], [1.728, 6.9, 18.338], [9.951, 5.247, 23.126], [9.588, 3.233, 18.857], [5.637, 5.4, 16.927], [7.279, 3.496, 24.221], [3.292, 6.972, 22.647], [8.423, 6.97, 20.497], [0.345, 8.763, 19.177], [9.951, 8.742, 23.138], [3.285, 10.495, 22.65], [3.286, 3.483, 22.641], [3.324, 5.23, 24.601], [9.951, 1.744, 23.133], [0.884, 1.744, 24.663], [0.881, 5.244, 24.659], [7.282, 10.494, 24.229], [5.724, 8.717, 19.336], [4.393, 5.234, 21.04], [0.563, 3.494, 22.843], [2.036, 10.49, 24.238], [6.135, 8.74, 24.653], [0.564, 10.491, 22.855], [8.416, 3.628, 20.522], [5.602, 1.67, 19.198], [6.13, 5.243, 24.65], [6.884, 10.471, 18.726], [8.571, 5.251, 24.592], [5.714, 5.3, 19.401], [0.477, 1.7, 19.311], [4.429, 10.446, 19.03], [4.416, 8.75, 20.991], [2.034, 6.986, 24.232], [8.288, 0.044, 20.482], [0.266, 9.204, 16.936], [4.694, 1.744, 23.131], [9.713, 8.82, 20.975], [6.132, 1.749, 24.654], [9.695, 1.747, 20.981], [6.924, 6.964, 18.95], [4.702, 8.738, 23.128], [8.754, 4.278, 17.3], [5.81, 10.493, 22.844], [4.414, 1.689, 20.944], [2.035, 3.49, 24.23], [5.817, 6.988, 22.83], [0.192, 1.607, 17.082], [5.376, 0.399, 10.398], [8.571, 3.943, 13.615], [0.352, 0.445, 14.556], [1.897, 4.026, 14.742], [1.689, 5.124, 18.033], [0.107, 7.784, 12.646], [5.705, 3.558, 15.588], [4.056, 0.813, 14.344], [6.653, 6.867, 16.59], [6.011, 8.527, 17.156], [8.41, 0.138, 15.992], [6.362, 0.085, 16.527], [4.694, 3.035, 11.626], [5.698, 1.972, 17.146], [1.913, 1.77, 20.79], [9.335, 5.793, 13.976], [2.874, 1.83, 15.097], [8.31, 6.219, 16.791], [9.625, 0.004, 18.997], [7.28, 4.085, 18.641], [1.812, 3.29, 18.753], [5.671, 1.547, 14.507], [10.18, 0.18, 16.207], [1.352, 1.589, 12.18], [7.184, 8.798, 20.705], [3.974, 4.022, 14.019]]}, "structure_after_r2SCAN": {"cell_angstrom": [10.5, 10.5, 30.0], "elements": "Si Si Si O Si O Si O O O O Si Si Si Si O O Si O Si Si O O Si O Si O O Si O O Si O Si O Si Si O Si Si Si O O O O O O O O Si O O O O Si O O O O O O O O O O O O O O O O O O Hf Hf O O O O O O O O O Hf O O O O O O O O Hf O O O Hf O Hf O O Hf O Hf Hf Hf O O O Hf O O Hf Hf O O Hf O O Hf Hf O O O Hf Hf O O Hf Hf O Hf O O O O Hf Hf O O Hf O O O Tm O Tm Mo O Tm Mo Mo O O Tm O O O O O O O O O O Mo O O O", "tags": "10111100011101110101110110100110100001000111000001010100100100000101011121111211211122212221211122121122112222222211222211212111121121211212122111111111111111111111111111", "positions_angstrom": [[0.026, 9.235, 11.728], [4.583, 10.281, 6.256], [4.501, 6.969, 10.73], [8.922, 2.131, 12.48], [6.194, 9.577, 10.837], [8.766, 4.182, 10.102], [7.96, 3.932, 8.642], [3.571, 0.845, 5.498], [2.392, 4.998, 7.76], [3.488, 0.617, 12.501], [5.006, 8.486, 11.22], [4.919, 4.419, 12.532], [2.43, 1.911, 6.015], [2.251, 0.592, 11.413], [5.513, 2.083, 10.494], [2.804, 0.863, 9.946], [4.439, 0.126, 7.859], [0.136, 6.386, 13.091], [9.932, 1.533, 7.515], [9.801, 5.524, 10.197], [8.245, 1.007, 11.42], [1.592, 9.63, 11.568], [4.771, 2.489, 9.037], [10.495, 1.711, 12.98], [4.314, 10.281, 15.198], [3.667, 1.329, 8.661], [3.127, 6.779, 9.853], [2.744, 3.464, 5.587], [8.448, 7.494, 6.813], [9.81, 7.587, 18.477], [9.716, 10.586, 12.171], [3.612, 7.319, 6.543], [9.969, 8.885, 10.264], [7.721, 10.218, 6.075], [0.664, 5.128, 5.894], [2.115, 6.365, 8.592], [6.062, 6.389, 8.282], [7.058, 2.186, 10.928], [2.249, 4.91, 6.136], [8.604, 1.15, 8.368], [9.87, 1.815, 5.911], [3.113, 5.318, 16.444], [7.296, 8.874, 9.818], [5.765, 6.609, 9.808], [9.361, 3.34, 5.573], [0.924, 1.578, 5.446], [7.606, 2.42, 8.183], [9.434, 7.773, 8.091], [8.337, 8.736, 5.773], [8.746, 8.139, 9.56], [4.711, 6.505, 7.422], [6.683, 7.511, 14.383], [7.852, 10.403, 7.687], [7.218, 10.281, 11.922], [9.651, 4.77, 6.317], [9.295, 4.494, 7.89], [0.651, 5.997, 9.349], [6.132, 10.405, 5.73], [3.072, 6.178, 5.487], [6.426, 4.459, 13.144], [4.128, 8.732, 5.957], [7.008, 7.414, 7.507], [8.808, 6.131, 5.983], [6.715, 4.896, 8.271], [2.352, 7.602, 7.553], [8.628, 6.655, 10.175], [8.712, 0.802, 5.331], [0.196, 3.168, 13.751], [2.51, 1.845, 7.642], [8.922, 0.875, 9.912], [4.484, 5.847, 11.885], [10.215, 5.4, 11.768], [8.654, 2.196, 24.03], [3.201, 7.419, 19.976], [3.11, 10.887, 19.955], [1.748, 0.452, 18.465], [1.616, 6.002, 13.523], [8.624, 3.947, 22.076], [7.207, 5.665, 20.297], [7.321, 2.316, 19.908], [0.969, 9.182, 24.103], [4.572, 7.427, 18.541], [0.512, 5.184, 16.413], [4.779, 3.946, 18.605], [4.778, 5.684, 22.56], [8.657, 9.188, 24.039], [8.621, 10.935, 22.084], [2.176, 5.66, 19.568], [5.898, 3.937, 22.263], [3.408, 2.188, 24.042], [8.627, 7.446, 22.074], [7.984, 3.816, 15.279], [0.654, 7.44, 22.274], [3.24, 3.862, 19.959], [2.004, 9.034, 20.049], [9.736, 5.677, 20.444], [3.41, 9.179, 24.03], [7.368, 7.437, 23.656], [1.886, 7.379, 17.891], [10.034, 5.692, 22.561], [9.762, 3.725, 18.286], [5.759, 5.864, 16.447], [7.362, 3.942, 23.656], [3.375, 7.418, 22.082], [8.526, 7.397, 19.945], [0.494, 9.161, 18.662], [10.034, 9.187, 22.573], [3.368, 10.941, 22.085], [3.369, 3.928, 22.076], [3.408, 5.675, 24.036], [10.034, 2.19, 22.568], [0.967, 2.19, 24.098], [0.964, 5.69, 24.094], [7.365, 10.939, 23.664], [5.849, 9.142, 18.815], [4.497, 5.686, 20.468], [0.646, 3.94, 22.277], [2.119, 10.935, 23.673], [6.218, 9.185, 24.088], [0.647, 10.937, 22.29], [8.547, 4.078, 19.931], [5.726, 2.07, 18.719], [6.213, 5.688, 24.085], [7.013, 10.893, 18.22], [8.654, 5.696, 24.027], [5.848, 5.739, 18.837], [0.618, 2.162, 18.751], [4.546, 10.86, 18.497], [4.522, 9.172, 20.437], [2.117, 7.432, 23.667], [8.426, 0.475, 19.886], [0.44, 9.483, 16.49], [4.777, 2.189, 22.566], [9.821, 9.31, 20.392], [6.215, 2.195, 24.089], [9.817, 2.159, 20.384], [7.051, 7.413, 18.431], [4.786, 9.183, 22.563], [8.949, 4.765, 16.694], [5.893, 10.938, 22.279], [4.516, 2.123, 20.407], [2.118, 3.936, 23.665], [5.9, 7.434, 22.265], [0.356, 2.038, 16.566], [5.353, 0.42, 10.38], [8.598, 4.205, 13.187], [0.425, 0.642, 14.224], [1.893, 4.283, 14.623], [1.845, 5.597, 17.592], [-0.098, 7.958, 12.697], [5.792, 3.932, 15.312], [3.996, 1.138, 14.189], [6.782, 7.309, 16.057], [6.15, 8.949, 16.638], [8.536, 0.454, 15.591], [6.462, 0.484, 16.02], [4.74, 3.124, 11.514], [5.789, 2.339, 16.717], [2.034, 2.209, 20.24], [9.521, 5.842, 14.108], [2.821, 2.131, 14.988], [8.437, 6.721, 16.318], [9.736, 0.424, 18.313], [7.468, 4.58, 18.054], [1.975, 3.724, 18.224], [5.65, 1.818, 14.196], [10.277, 0.499, 15.926], [1.203, 1.737, 11.862], [7.302, 9.243, 20.178], [4.016, 4.164, 13.868]]}, "notes_on_the_results": {"known_limit": "Where our DFT code holds a lanthanide's 4f shell in the core, it uses pslibrary's PAW files with an added f projector. That projector was set by agreement with VASP, so a repeat in VASP isn't wholly independent. "}, "run_times": ["melt and quench of 2 cells with the learned potential PET-MAD, 64 runs (170 atoms): 2,460 to 6,256 s each on 4 vCPUs (AMD EPYC, Intel Xeon).", "r²SCAN relaxation in our DFT code, 127 runs (170 atoms): 142 to 1,276 s each on 16 vCPUs (AMD EPYC, Intel Xeon).", "HSE06 single point in our DFT code, 4 runs (170 atoms): 620 to 1,234 s each on 16 vCPUs (AMD EPYC, Intel Xeon)."]}